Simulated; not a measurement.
{"formula": "Mn2TaTe6", "space_group": "C2/m", "property": "magnetocrystalline anisotropy and orbital moments", "method": {"name": "r²SCAN with spin–orbit coupling, in the projected form, by second variation, summed by tetrahedra", "program": "dft", "known_error": "On 20 ferromagnetic metals in our tests, given their measured structures and orders, it had the measured easy direction for 16 and the anisotropy constant within a factor of two for 10, but another order can reverse its sign. r²SCAN has no unique form for spins that can tilt. On 60 random magnets with small cells, in the DFT code but with smearing, older PAW data and coarser k-meshes, the spin–orbit part in its multicollinear form, which we trust less, differed from the projected form's by a median of 21%, and had the other sign for 6. In the projected form, second variation came within 10% of self-consistent runs for 56 of the 58 of those that had both."}, "notes": ["The anisotropy field is 2K/M, the magnetic hardness is √(K/μ₀M²), and the bound on the energy product is for a coercivity as large as that field.", "With so heavy an element, second variation can be a third off a self-consistent result.", "The anisotropy is for 0 K, and includes the dipolar energy. We haven't tested the orbital moments against measurements.", "An element's sites are numbered as they come in the structure.", "The remaining notes are on the crystal's structure and ground state.", "r²SCAN+rVV10 can give a metal moments that are too large, or that the real one lacks, and can choose the wrong order."], "values": {"anisotropy_constant_MJ_per_m3": 1.28, "anisotropy_energy_meV_per_magnetic_atom": 0.98, "easy_axis": "[−0.90 0 1]", "hard_axis": "[0.52 0 1]", "direction_is_clear_of_the_k_point_error": true, "anisotropy_field_T": 9.5, "magnetic_hardness_parameter": 3.75, "bound_on_the_energy_product_kJ_per_m3": 23, "spin_magnetisation_T": 0.34, "orbital_moments_μB": {"spins along [−0.90 0 1]": {"Mn": 0.06, "Ta": -0.032, "Te1": 0.025, "Te2": 0.049, "Te3": 0.014}, "spins along b": {"Mn": 0.057, "Ta": -0.039, "Te1": 0.025, "Te2": 0.045, "Te3": 0.017}}}, "structure": {"cell": {"a": 14.414, "b": 3.827, "c": 9.206, "beta": 105.12}, "sites": [["Mn", "4i", 0.3338, 0, 0.6693], ["Ta", "2a", 0, 0, 0], ["Te", "4i", 0.0259, 0, 0.3076], ["Te", "4i", 0.305, 0, 0.3635], ["Te", "4i", 0.3558, 0, 0.9775]], "relaxed_in": "r²SCAN+rVV10", "starting_structure": "a calculated one from the Open Quantum Materials Database"}, "ground_state": {"method": "r²SCAN+rVV10", "program": "dft", "energy_above_hull_meV_per_atom": 37, "magnetic_order": "ferromagnetic"}, "notes_on_the_results": {"notes": ["Spin–orbit coupling is added to the collinear state by second variation. In r²SCAN the spin moments within atomic spheres are Mn 3.79, Ta 0.32, Te1 −0.12, Te2 −0.20, Te3 −0.08 μB. The magnetic atoms are taken to be those of Mn.", "The easiest direction is [−0.90 0 1]. Spins along b cost 0.98 meV per magnetic atom more, and along [0.52 0 1], the hardest, 2.11. The barrier between the first two is K = 1.28 MJ/m³, to within about 0.06 from the k-points and how they are summed.", "In meV per magnetic atom, the energy along b less that along [−0.90 0 1] is made of +1.08 from spin–orbit coupling in second variation with smearing, −0.05 from removing the smearing and −0.05 from the dipolar fields between the atoms (without a sample's shape). Half the change in each element's spin–orbit energy is Mn −0.06, Ta +0.15, Te +1.06. That splits what two elements cause together equally between them, and would add up to the first part if second order were exact.", "Orbital moments are means over a site's atoms, projected on orthogonalised (Löwdin) atomic orbitals, in second variation, and positive where parallel to the atom's spin.", "The dipolar part is summed over the spin density of the run without spin–orbit coupling. It leaves out each atom's field on itself, taking an atom to be all the points that lie nearest to it.", "In its projected form, r²SCAN sees the spin density only along the direction that is being tested, so a tilt of the spins away from that direction has no exchange field.", "The finest k-mesh has 5,184 points. The directions' energies are summed on it by tetrahedra, which have no smearing but converge more slowly with the k-mesh. The density, the spin and orbital moments and the elements' shares have a Gaussian smearing of 0.1 eV. The PAW data and the cutoff, of 528 eV, are the defaults of the DFT code."]}, "run_times": {"this_property": ["r²SCAN single point (9 atoms, 192 k-points, spin-polarised): 22 s on 8 vCPUs (Intel Xeon).", "NumPy and SciPy, dipolar sum over the spin density: 4 s on 8 vCPUs (Intel Xeon).", "r²SCAN single point with force-theorem magnetic anisotropy, continued from the converged state, 2 runs (9 atoms, 192 k-points, spin-polarised): 3.4 min (1,536-point k-mesh for the non-self-consistent bands) and 8.3 min (5,184-point k-mesh for the non-self-consistent bands) on 8 vCPUs (Intel Xeon).", "Together these used 97 vCPU-minutes."]}}